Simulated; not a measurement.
{"formula": "PbHfO3", "space_group": "Pbam", "property": "relaxed structure and ground state", "method": {"name": "optB86b-vdW", "program": "VASP 6.6.1", "in_general": "The crystal is relaxed with density functional theory in VASP, a plane-wave PAW code, using optB86b-vdW, a nonlocal van der Waals functional, with spin. DFT starts from a learned potential's guess (PET-MAD or PET-OMat) where that lies near the starting structure, and from the starting structure too where the guess goes far. A few collinear magnetic orders are tried wherever a moment survives, and the relaxation keeps the starting symmetry unless such an order lowers it. All this is at 0 K, for perfectly ordered crystals, without zero-point energy, spin–orbit coupling or a Hubbard U. VASP gives the energies, forces and stresses, and our own optimiser moves the atoms and the cell, with the stress corrected for the finite cutoff.", "caveats": ["Spin–orbit coupling, which is left out, may narrow this gap. In our tests on 186 insulators with lead, pooled over methods from PBE and r²SCAN to hybrids and G₀W₀, it took 0.3 eV off the gap in the median, and up to 1.4."]}, "values": {"volume_Å3_per_atom": 14.09, "density_g_per_cm3": 10.22, "formation_energy_eV_per_atom": -2.705, "band_gap_eV": 2.65, "least_direct_gap_eV": 2.67, "magnetic_order": "none"}, "structure": {"cell": {"a": 5.854, "b": 11.749, "c": 8.196}, "sites": [["Pb", "4g", 0.2162, 0.1286, 0], ["Pb", "4h", 0.2122, 0.1228, 0.5], ["Hf", "8i", 0.2444, 0.3754, 0.2503], ["O", "4e", 0, 0, 0.2944], ["O", "4f", 0, 0.5, 0.2727], ["O", "4g", 0.2084, 0.9053, 0], ["O", "4h", 0.2315, 0.8438, 0.5], ["O", "8i", 0.0252, 0.2404, 0.2187]], "relaxed_in": "optB86b-vdW", "starting_structure": "a measured one from the Crystallography Open Database", "before_relaxation": {"space_group": "Pbam", "cell": {"a": 5.84, "b": 11.706, "c": 8.175}, "sites": [["Pb", "4g", 0.2072, 0.1298, 0], ["Pb", "4h", 0.2114, 0.1232, 0.5], ["Hf", "8i", 0.2421, 0.3745, 0.2545], ["O", "4e", 0, 0, 0.2932], ["O", "4f", 0, 0.5, 0.265], ["O", "4g", 0.1996, 0.9017, 0], ["O", "4h", 0.2329, 0.8439, 0.5], ["O", "8i", 0.028, 0.241, 0.219]]}}, "measured": ["Measured at an unlisted temperature: a = 5.840 Å, b = 11.706 Å and c = 8.175 Å (Philosophical Magazine, Part A 79, 847, 1999; COD 1521291). The relaxed volume is 0.9% larger. In the measured cell, the relaxed fractional coordinates put every atom within 0.07 Å of its measured place."], "notes_on_the_results": {"notes": ["Relaxed PbHfO₃: space group Pbam, 40 atoms in the primitive cell, 14.09 Å³ per atom, 10.22 g/cm³", "Neighbours: Pb1 has 6 O (4 at 2.49 to 2.62 and 2 at 2.98 Å) [4 more O at 3.12 to 3.17 Å]. Pb2 has 8 O at 2.54 to 2.90 Å [4 more O at 3.28 to 3.36 Å]. Hf has 6 O at 2.05 to 2.15 Å [HfO₆ octahedron, angles 84 to 97°]. O1, O3 and O4 have 2 Hf at 2.08 to 2.12 Å (155 to 160° apart) and 2 Pb at 2.52 to 2.63 Å. O2 has 2 Hf at 2.05 Å (170° apart) and 2 Pb at 2.90 Å. O5 has 2 Hf at 2.06 and 2.15 Å (162° apart) and 3 Pb (1 at 2.49, 1 at 2.90 and 1 at 2.98 Å). The shortest Pb–Hf distance is 3.42 Å and Pb–Pb 3.81 Å.", "Formation energy: −2.705 eV per atom, from fcc Pb (space group Fm-3m), hcp Hf (space group P6_3/mmc) and O₂ molecules.", "Magnetism: no moments survive from a start with parallel spins.", "Band gap (optB86b-vdW): 2.65 eV, indirect, from the zone-boundary point k = (0.5, 0, 0) to Γ. The least direct gap is 2.67 eV, at Γ. Spin–orbit coupling, which is left out, may narrow this gap. In our tests on 186 insulators with lead, pooled over methods from PBE and r²SCAN to hybrids and G₀W₀, it took 0.3 eV off the gap in the median, and up to 1.4. Here k is in the reciprocal axes of the conventional cell."]}, "run_times": {"this_calculation": ["The learned potential PET-MAD, first guess at the structure, which DFT may not use (40 atoms): 22 s on 4 vCPUs (AMD EPYC).", "VASP, optB86b-vdW single point, 2 runs (40 atoms): 4.2 min (12 k-points, spin-polarised, light settings) and 5.3 min (36 k-points) on 32 vCPUs (Intel Xeon).", "The learned potential PET-OMat, finite-difference Hessian to precondition DFT's relaxation (40 atoms): 12 s on 4 vCPUs (AMD EPYC).", "VASP, optB86b-vdW relaxation (40 atoms, 12 k-points, 4 steps): 12 min on 32 vCPUs (AMD EPYC).", "VASP, optB86b-vdW single point with band energies (40 atoms, 16 k-points, bands at 62 k-points): 26 min on 32 vCPUs (AMD EPYC).", "Together these used 25 vCPU-hours."]}}